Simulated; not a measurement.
{"formula": "La2IrPt", "space_group": "P2_1/m", "property": "Mössbauer parameters", "of": {"nucleus": "193Ir"}, "method": {"name": "r²SCAN", "program": "dft", "known_error": "These runs use's own PAW data, which differ from the ground state's."}, "notes": ["Spin–orbit coupling is left out, which can move the gradients at and beside Ir and Pt. In our tests it moved some heavy elements' by next to nothing, and Bi's in Bi₂Se₃ by over half.", "Where the asymmetry is near 1, the signs and Vzz's axis say little."], "values": {"sites": {"Ir": {"isomer_shift_mm_per_s": 2.45, "quadrupole_splitting_mm_per_s": 2.35, "Vzz_1e21_V_per_m2": 13.5, "asymmetry": 0.89, "Vzz_axis": "along c"}}}, "structure": {"cell": {"a": 6.008, "b": 4.33, "c": 8.052, "beta": 109.8}, "sites": [["La", "2e", 0.2222, 0.25, 0.4377], ["La", "2e", 0.2255, 0.25, 0.9243], ["Ir", "2e", 0.682, 0.25, 0.2926], ["Pt", "2e", 0.6773, 0.25, 0.7947]], "relaxed_in": "r²SCAN", "starting_structure": "a calculated one from the Open Quantum Materials Database"}, "ground_state": {"method": "r²SCAN", "program": "dft", "energy_above_hull_meV_per_atom": 10, "magnetic_order": "none"}, "notes_on_the_results": {"notes": ["The parameters are for atoms at rest. Velocities are for the γ ray of 73 keV. The splitting has the sign of eQVzz, for the ground level's tabulated quadrupole moment Q of +751 mb (Stone, IAEA, INDC(NDS)-0833, 2021).", "By Löwdin's projections in the DFT code, Ir's d orbitals hold 8.18 electrons, and dxy + dx²−y² − (dxz + dyz)/2 − dz² is −0.04, with z along the axis of Vzz. These counts move charge from anions to cations, so they compare only between sites with like neighbours, and to about 0.03 electron. A positive imbalance makes Vzz more positive, but uneven p orbitals, which aren't counted, often outweigh it.", "The isomer shift is against Ir metal, from the density at the nucleus by a straight line that is fitted to the measured shifts of 7 sites. So few sites make the known error itself unsure, and five of them are complex ions, which we calculated in salts of our own choice.", "The remaining notes are on the crystal's structure and ground state.", "The crystal lies 10 meV per atom above another structure of this formula, one built by analogy with a form of IrPtSn₂, in space group P-3m1."]}, "run_times": {"this_property": ["r²SCAN single point with electric field gradients (8 atoms, 2,040 k-points): 1.8 min on 16 vCPUs (Intel Xeon).", "r²SCAN single point with electric field gradients on a coarser k-mesh as a check (8 atoms, 972 k-points): 2.1 min on 4 vCPUs (Intel Xeon).", "r²SCAN single point (8 atoms, 480 k-points): 13 s on 16 vCPUs (AMD EPYC).", "Together these used 41 vCPU-minutes."]}}